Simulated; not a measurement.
{"property": "formation energy and charge levels of a defect in a 2D semiconductor or insulator", "host": "monolayer ZrS₂ (1T)", "formula": "ZrS2", "defect": "an interstitial of S inside the layer", "symbol": "S_i", "series": ["Interstitials in monolayer ZrS₂, with what is put in changing", "Monolayers with S as an interstitial, with the host changing"], "method": "Plane-wave PAW DFT in our DFT code, on a free-standing monolayer that repeats only in its plane, with no symmetry and no vibrations. r²SCAN+rVV10 made 86 rough relaxations in a cell of 36 sites at one k-point, from different sites, remade bonds, random moves and net spins, and from the lowest neutral shapes among 120 relaxations in the learned potential PET-MAD and in another. r²SCAN+rVV10 relaxed the lowest few at each charge in the main cell of 108 sites at Γ, and HSE06, which has no dispersion here, relaxed the lowest few of those, and each charge's shape at the next. r²SCAN+rVV10 also tried HSE06's lowest. rev-vdW-DF2 relaxed only r²SCAN+rVV10's lowest, or failing that HSE06's. Each of these three functionals has its own lattice, which is held. Forces were brought under 0.025 eV/Å. The charges from −2 to +2 were tried. The screened hybrid is a single point on HSE06's structure. It is r²SCAN with a share of exact exchange that follows the sheet's calculated screening, from 9% at short range to 100% at long range. Spin–orbit coupling is only in the values that name it, which are single points with any moment along the normal. Each listed charge's lowest state in the main cell was tested by our DFT code's search for lower electronic states. A charged cell is corrected to a lone defect by our own form of the dielectric-slab correction (after Komsa and others, Phys. Rev. X 4, 031044), with r²SCAN+rVV10's static polarisabilities and the far atoms' potentials.", "lab_check_and_known_error": "This kind missed its lab check for levels, sites and ionisation energies, and passed it for the type of doping. The levels were measured by tunnelling in Mo and W dichalcogenides on substrates, while these sheets are free, and are themselves uncertain by 0.1 to 0.35 eV. With spin–orbit shifts added, HSE06's one-electron levels missed 21 measured depths by 0.30 eV on average (14% of the gap, against a mark of 10%), mostly by being shallower, and ordered 87% of clearly different pairs rightly. Its charge transition levels missed 12 by 0.29 eV (15%), the screened hybrid's by 0.27 (14%), and both ordered only 55% rightly. HSE06 had the measured type of doping in 24 of 26 cases, and the site, shape or spin in 10 of 14, some of them measured on thicker crystals, and two hosts' ionisation energies missed by 3% on average. Before doubtful measurements were set aside those were 25 of 29, 10 of 15 and, for three hosts, 6%. No formation energy was checked against a measurement. In r²SCAN+rVV10, and mostly in Mo and W dichalcogenides, a cell about twice as large moved formation energies and levels by 0.02 eV on average (under 1% of the mean energy or gap), though a shallow carrier's can move by 0.2. In that functional VASP repeated 49 formation energies to 0.02 eV on average (0.7% of their mean size), and 99 levels to under 0.01 eV (0.3% of the gap). In 59 cases from across this kind, a search with three times the starts found an HSE06 state that was over 0.1 eV lower (4% of a typical gap) at 10 of 195 charges, by up to 0.85 eV, though at none in a Mo or W dichalcogenide.", "definitions": "A defect counts as named while its guests stay near their sites and no other atom leaves its own by most of a bond. Other defects of the same atoms, such as swaps, weren't searched in full. Charge transition levels are thermodynamic, between the lowest shapes and spins found at each charge, and include the weakly screened energy of charging a sheet in vacuum. Of the band gaps, only the screened hybrid's and G₀W₀'s have that energy too, so a level just beyond another method's edge (a negative depth) can be inside a free sheet's gap. The screened hybrid's depths can be a few tenths of an eV too large, as its gap is mostly wider than G₀W₀'s and lacks spin–orbit coupling. A substrate or a dielectric would narrow the gap, and make donors and acceptors shallower. A carrier spreads over the cell if its mean weight on the outer half of the atoms is over 60% of that on all. A charge that is only such a carrier isn't counted, and a method that doesn't hold a charge has no value for its levels. A defect that is positive at mid-gap acts as a donor, and one that is negative as an acceptor, while a neutral one may still be a deep trap. There two charges are given where a level lies within 0.1 eV, and a neutral defect's spread carrier counts as given up. The screening length is 2π times the in-plane polarisability. One-electron levels are Kohn–Sham eigenvalues above that method's valence band, aligned by the far atoms with no charge correction. They're among the ten bands on either side of the last filled one, less those that spread over the cell. Without spin or spin–orbit coupling each holds two electrons. HSE06's solid reservoirs have r²SCAN+rVV10's cells, which are scaled to its own minimum unless they hold layers, chains or molecules. In a limit that is rich in one of the host's elements, the monolayer sets the other's, and no further compound is considered. A method in which the monolayer is unstable against its elements has no such limits. Heights count from the bent sheet, and nearest atoms are in Å from the defect's middle, with z along the normal. Moments are Hirshfeld's. A small v is a vacancy.", "notes": ["In HSE06 and r²SCAN+rVV10 neutral S_i is metastable, since the same atoms are lower as another defect, which is described at the end. No barrier between them was calculated, and no other neutral value is of that form.", "At the charge +2 the atoms ended in HSE06 as another defect than when neutral, or didn't settle, so the levels and the stable charges leave it out.", "At the charge +1, HSE06 didn't hold a further hole at the defect, though a run held it with the same atoms as another defect.", "At the charge -1 the atoms ended in HSE06 as another defect than when neutral, or didn't settle, so the levels and the stable charges leave it out.", "At the charge -2 the atoms ended in HSE06 as another defect than when neutral, or didn't settle, so the levels and the stable charges leave it out."], "host_values": {"lattice_constants_Å": {"HSE06": [3.678], "r²SCAN+rVV10": [3.678], "rev-vdW-DF2": [3.664]}, "bonds_in_HSE06_Å": {"Zr–S": [2.56]}, "band_gap_eV": {"HSE06": 2.05, "screened hybrid": 2.86, "r²SCAN+rVV10": 1.54, "rev-vdW-DF2": 1.14, "r²SCAN+rVV10 with spin–orbit coupling": 1.49, "G₀W₀ from r²SCAN, on HSE06's structure": 2.77}, "valence_band_from_the_vacuum_eV": {"HSE06": -7.11, "screened hybrid": -7.51, "r²SCAN+rVV10": -6.8, "rev-vdW-DF2": -6.59, "r²SCAN+rVV10 with spin–orbit coupling": -6.76}, "static_screening_length_in_r²SCAN+rVV10_Å": 122.3, "carriers_trapped_by_the_perfect_sheet": {"about": "In the same cells and methods, the sheet with no defect was searched for a pair of holes or of electrons that traps itself, from joined atoms and broken bonds, and in HSE06 for a single carrier, from a few distortions. A positive depth means that they are lower trapped than in the band, and a negative one that the state is metastable. No barrier to trapping was calculated, and none of this was checked against a measurement.", "states": [{"carriers": "two holes", "structure_in_HSE06": "Of the host's atoms, these have drawn together: S–S from 3.68 to 2.08 Å. Of the host's atoms, these have drawn apart: S–Zr from 2.56 to 3.67 Å (×2). The sheet bends by 0.3 Å across the cell.", "transition": "(+2/0)", "above_the_valence_band_eV": {"HSE06": -0.04, "screened hybrid": 0.24, "r²SCAN+rVV10": -0.44}}]}, "formation_energy_eV_per_formula_unit": {"HSE06": -5.29, "r²SCAN+rVV10": -5.19, "rev-vdW-DF2": -4.7}}, "formation_energy_when_neutral_eV": {"caution": "Some of these results are doubtful; see the notes after them.", "from α-S": {"HSE06": 3.09, "r²SCAN+rVV10": 3.25, "rev-vdW-DF2": 2.95}, "Zr-rich": {"HSE06": 5.74, "r²SCAN+rVV10": 5.85, "rev-vdW-DF2": 5.3}, "S-rich": {"HSE06": 3.09, "r²SCAN+rVV10": 3.25, "rev-vdW-DF2": 2.95}, "notes_on_the_results": {"caution": ["At the charge 0 the same atoms were 2.4 eV lower as another defect, in HSE06, which isn't counted. The defect bends or strains the whole cell, so its energies depend on the cell's size, and a substrate would change them."]}}, "energy_released_as_the_free_neutral_atom_joins_the_sheet_eV": {"HSE06": -0.26, "r²SCAN+rVV10": -0.18, "rev-vdW-DF2": 0.2}, "charge_with_the_Fermi_level_at_mid_gap": {}, "charges_stable_within_the_gap": {"HSE06": [0], "screened hybrid": [0]}, "charge_transition_levels": [], "agreement_of_the_methods": "HSE06, r²SCAN+rVV10 and rev-vdW-DF2 agree on the sign of the formation energy from the elements, and span 0.30 eV, or 9% of the largest.", "states": [{"charge": 0, "method": "HSE06", "net_spin_μB": 0, "structure": "One S lies 1.28 Å from the sheet's middle plane, in line with a site of S on the sheet's far side along the normal, with 1 S at 2.07 Å and 3 Zr at 2.55 Å. The sheet bends by 0.7 Å across the cell.", "Bader_charges_e": ["S -0.49"], "one_electron_levels_in_the_gap_eV": {"HSE06": [], "r²SCAN+rVV10 with spin–orbit coupling": []}, "nearest_atoms": ["S 0.00 0.00 1.95", "S 0.00 0.00 -0.12", "Zr 2.06 -1.19 1.03", "Zr 0.00 2.38 1.02", "Zr -2.06 -1.19 1.02", "S 2.34 1.35 2.18", "S -2.34 1.35 2.18", "S 0.00 -2.70 2.18"]}], "the_same_neutral_atoms_as_another_defect": {"lower_by_eV": {"HSE06": 2.41, "r²SCAN+rVV10": 2.53}, "method": "HSE06", "net_spin_μB": 0, "structure": "One S lies 0.62 Å outwards and 1.05 Å sideways from a site of S, with 1 S at 2.07 Å and 2 Zr at 2.61 and 2.63 Å. From it, that site's other neighbours are 1 Zr at 3.89 Å. One S lies 0.62 Å outwards and 1.04 Å sideways from a site of S, with 1 S at 2.07 Å and 2 Zr at 2.62 Å. The sheet bends by 0.3 Å across the cell."}, "run_times": ["r²SCAN+rVV10 single point in our DFT code (36 atoms): 11 s on 4 vCPUs (AMD EPYC).", "r²SCAN+rVV10 rough relaxations of the search, up to eight in turn, in our DFT code, 17 runs (37 atoms): 102 to 1,201 s each on 4 vCPUs (AMD EPYC, Intel Xeon).", "relaxations with a learned potential, and not DFT (37 atoms): 13 s on one shared H100.", "relaxations with the learned potential PET-MAD, and not DFT (37 atoms): 112 s on 16 vCPUs (AMD EPYC).", "r²SCAN+rVV10 single point in our DFT code, 6 runs (108 to 109 atoms): 29 to 100 s each on 16 vCPUs (AMD EPYC, Intel Xeon).", "r²SCAN+rVV10 relaxation in our DFT code, 11 runs (109 atoms): 68 to 376 s each on 16 vCPUs (AMD EPYC).", "HSE06 single point in our DFT code (108 atoms): 15 s on one H200.", "HSE06 relaxation in our DFT code, 18 runs (109 atoms): 11 to 39 s each on one H200.", "HSE06 relaxation in our DFT code (109 atoms): 12 s on one H100.", "r²SCAN+rVV10 search for a lower electronic state in our DFT code, 5 runs (109 atoms): 202 to 236 s each on 16 vCPUs (AMD EPYC).", "HSE06 search for a lower electronic state in our DFT code, 4 runs (109 atoms): 30 to 33 s each on one H200.", "screened hybrid single point in our DFT code (108 atoms): 24 s on one H100.", "screened hybrid single point with a search for a lower electronic state in our DFT code, 4 runs (109 atoms): 36 to 93 s each on one H200.", "rev-vdW-DF2 single point in our DFT code (108 atoms): 21 s on 16 vCPUs (AMD EPYC).", "rev-vdW-DF2 relaxation with a search for a lower electronic state in our DFT code, 4 runs (109 atoms): 80 to 210 s each on 16 vCPUs (AMD EPYC, Intel Xeon).", "r²SCAN+rVV10 spin–orbit single point in our DFT code (108 atoms): 16 s on one H200.", "r²SCAN+rVV10 spin–orbit single point with a search for a lower electronic state in our DFT code, 4 runs (109 atoms): 14 to 24 s each on one H200.", "HSE06 search for a lower electronic state in our DFT code (109 atoms): 41 s on one H100."]}